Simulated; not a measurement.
{"formula": "Ta3VW", "space_group": "C2/m", "property": "plasma frequency and Fermi velocity", "method": {"name": "r²SCAN", "program": "The DFT code and BoltzTraP2 26.3.1", "known_error": "In our tests on 28 metals, its plasma frequencies missed the measured ones by 13% in the median and were mostly too high, most of all in the magnets Fe and FeSn, at 1.7 and 2.6 times the measured."}, "notes": ["The sums over the Fermi surface are at 300 K, without spin–orbit coupling. The plasma frequency is Drude's, unscreened. All electrons are taken to have one mean free path λ, which isn't calculated. Correlations that make electrons heavier are left out.", "These are the figures of the magnetic order that is given, and can change much with that order.", "The remaining notes are on the crystal's structure and ground state.", "r²SCAN can give a metal moments that are too large, or that the real one lacks, and can choose the wrong order."], "caution": "Some of these results are doubtful; see the notes after them.", "values": {"plasma_frequency_eV": 3.6, "rms_fermi_velocity_1e5_m_per_s": 3.25, "resistivity_times_mean_free_path_1e-16_ohm_m2": 13.7, "lowest_plasma_frequency_eV": 3.36, "highest_plasma_frequency_eV": 4.0, "resistivity_times_mean_free_path_along_best_axis_1e-16_ohm_m2": 11.3, "resistivity_times_mean_free_path_along_worst_axis_1e-16_ohm_m2": 15.7}, "structure": {"cell": {"a": 13.302, "b": 4.554, "c": 5.616, "beta": 97.72}, "sites": [["Ta", "4i", 0.0058, 0, 0.2539], ["Ta", "4i", 0.2016, 0, 0.6501], ["Ta", "4i", 0.3956, 0, 0.048], ["V", "4i", 0.4038, 0, 0.5453], ["W", "4i", 0.1995, 0, 0.1536]], "relaxed_in": "r²SCAN", "starting_structure": "a calculated one from the Alexandria database"}, "ground_state": {"method": "r²SCAN", "program": "dft", "energy_above_hull_meV_per_atom": 59, "magnetic_order": "antiferromagnetic"}, "notes_on_the_results": {"notes": ["The plasma frequency is 4.00 eV at 6° from c, 3.42 along b and 3.36 at 6° from the normal to the bc plane, with a root mean square of 3.60. On their own k-mesh, these sums have 0.79 states per eV and atom at the Fermi level.", "The resistivity times λ is 11.3 × 10⁻¹⁶ Ω m² at 6° from c, 15.1 along b and 15.7 at 6° from the normal to the bc plane, with a harmonic mean of 13.7.", "A check of the slopes at some points suggests that the interpolation makes the plasma frequency about 6% too low."]}, "run_times": {"this_property": ["r²SCAN single point with band energies, 74 runs (20 atoms, 288 k-points, spin-polarised): from 74 s (bands at 383 k-points) to 3.7 min (bands at 320 k-points) on 16 vCPUs (AMD EPYC), summing to 2.7 h.", "BoltzTraP2, band interpolation and Boltzmann transport, 4 runs (20 atoms, 30 bands): from 5 s (122 irreducible k-points) to 31 s (2,450 irreducible k-points) on 4 vCPUs (AMD EPYC), summing to 51 s.", "BoltzTraP2, band interpolation and Boltzmann transport, 2 runs (20 atoms, 30 bands): 1.9 min (7,039 irreducible k-points) and 12 min (14,524 irreducible k-points) on 32 vCPUs.", "Together these used 50 vCPU-hours."]}}